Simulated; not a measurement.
{"formula": "V5Fe5Si6", "space_group": "Amm2", "property": "plasma frequency and Fermi velocity", "method": {"name": "r²SCAN", "program": "The DFT code and BoltzTraP2 26.3.1", "known_error": "In our tests on 28 metals, its plasma frequencies missed the measured ones by 13% in the median and were mostly too high, most of all in the magnets Fe and FeSn, at 1.7 and 2.6 times the measured."}, "notes": ["BoltzTraP2 interpolated the bands from 808 irreducible k-points. The sums over the Fermi surface are at 300 K, without spin–orbit coupling, averaged over magnetic domains. The plasma frequency is Drude's, unscreened. All electrons are taken to have one mean free path λ, which isn't calculated. Correlations that make electrons heavier are left out.", "These are the figures of the magnetic order that is given, and can change much with that order.", "The remaining notes are on the crystal's structure and ground state.", "r²SCAN puts the magnetic metals Cr, Fe and Co too low in energy beside many of their compounds, so one that has been made can seem unstable, most of all where that element is among its competing phases.", "r²SCAN can give a metal moments that are too large, or that the real one lacks, and can choose the wrong order."], "caution": "The crystal's structure or ground state is in some doubt; see the notes after the results.", "structure": {"cell": {"a": 4.678, "b": 11.834, "c": 6.993}, "sites": [["V", "2a", 0, 0, 0], ["V", "4d", 0, 0.1157, 0.3583], ["V", "4e", 0.5, 0.1068, 0.1325], ["Fe", "2b", 0.5, 0, 0.4909], ["Fe", "8f", 0.2496, 0.1688, 0.75], ["Si", "2a", 0, 0, 0.6456], ["Si", "2b", 0.5, 0, 0.8325], ["Si", "4d", 0, 0.2036, 0.0438], ["Si", "4e", 0.5, 0.1992, 0.4525]], "relaxed_in": "r²SCAN", "starting_structure": "a calculated one from the Materials Project"}, "values": {"plasma_frequency_eV": 1.9, "rms_fermi_velocity_1e5_m_per_s": 1.75, "resistivity_times_mean_free_path_1e-16_ohm_m2": 25.6, "lowest_plasma_frequency_eV": 1.63, "highest_plasma_frequency_eV": 2.31, "resistivity_times_mean_free_path_along_best_axis_1e-16_ohm_m2": 18.2, "resistivity_times_mean_free_path_along_worst_axis_1e-16_ohm_m2": 33.8, "spin_polarisation_of_current_percent": -11}, "ground_state": {"method": "r²SCAN", "program": "dft", "energy_above_hull_meV_per_atom": 25, "magnetic_order": "ferrimagnetic", "kind_of_order_is_decided_in_this_method": false}, "notes_on_the_results": {"notes": ["The plasma frequency is 2.31 eV along a, 1.70 along b and 1.63 along c, with a root mean square of 1.90.", "The resistivity times λ is 18.2 × 10⁻¹⁶ Ω m² along a, 30.8 along b and 33.8 along c, with a harmonic mean of 25.6.", "The mean plasma frequency is 1.27 eV for the majority spin and 1.42 eV for the minority spin, which add in squares. In these sums the two spins have 0.27 and 0.28 states per eV and atom, with root-mean-square velocities of 1.67 and 1.83 × 10⁵ m/s. With one relaxation time, the current's spin polarisation is 11%, in favour of the minority spin.", "The remaining notes are on the crystal's structure and ground state.", "The magnetic order is undecided, since the lowest states are too close to rank with confidence.", "In its magnetic order, a distortion shifts atoms by up to 0.02 Å, which is averaged out in the structure that is given."]}, "run_times": {"this_property": ["r²SCAN single point with band energies, 6 runs (16 atoms, 504 k-points, spin-polarised): from 83 s (bands at 113 k-points) to 3.1 min (bands at 320 k-points) on 16 vCPUs, summing to 11 min.", "BoltzTraP2, band interpolation and Boltzmann transport, 3 runs (16 atoms, 19 bands): from 6 s (113 irreducible k-points) to 9 s (808 irreducible k-points) on 4 vCPUs (AMD EPYC), summing to 21 s.", "Together these used 2.9 vCPU-hours."]}}